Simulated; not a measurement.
{"title": "The residual resistivity of CoSi (B20) with H between the sites, 12.0 for each 100 of all its sites: a null result", "composition, at.%": {"Co": 44.7, "Si": 44.7, "H": 10.7}, "the perfect crystal": "CoSi (B20), P2_13 (198)", "series": ["The residual resistivity of CoSi (B20) with H between the sites", "The residual resistivity of CoSi (B20) with defects, about 12 for each 100 of all the crystal's sites", "The residual resistivity of conductors with H between the sites, about 12 for each 100 of all the crystal's sites"], "method": "The Kubo–Greenwood formula, summed by our own script on the levels and velocities of plane-wave PAW DFT in VASP 6.6.1, in r²SCAN, PBEsol and LDA, all on structures that PBEsol relaxed at 400 eV on 2×2×2 k-points. Each method has one self-consistent run on each cell, on 8 other inequivalent k-points, at 400 eV, with a Gaussian smearing of 0.1 eV and the PBE PAW datasets H, Si and Co. These cells have no spin, since PBEsol, begun with parallel moments, had kept none over 0.15 μB by the end of its relaxation, though its iterations can lose weak ones. A periodic cell conducts perfectly by itself, so each one's conductivity, as a mean over directions, was summed with an added scattering rate η of 0.1 to 0.5 eV (a Lorentzian's half width), and fitted to 1/(ρ + aη) + cη. The result is the cells' mean ρ, and the extrapolation is our own. The atoms are at rest, so it leaves out phonons, as well as grain boundaries, surfaces, spin–orbit coupling and localisation beyond the cell.", "structures found by": "Three supercells of different shapes each had 96 Co and 96 Si sites. In each, 23 H atoms were put at random, but at least 2.1 Å apart, on images of one place. That place is the lowest that the learned potential PET-MAD found for a lone one, by relaxing it from 8 holes and points between neighbours. Each cell was shaken and relaxed on PET-MAD, and PBEsol then relaxed its atoms and its cell. The disorder is frozen in, and wasn't annealed. We didn't calculate whether the crystal would hold so much, or would hold it in this form, so a real film may instead have other defects, clusters or a second phase.", "our tests": "We compared about 680 of our results with about 3 defects for each 100 sites, in PBEsol, with the dilute limit by another method and program, which they needn't match exactly. In hosts with ample carriers, about 530 defects with no spin gave a median of 0.99 times that limit, with four fifths between 0.78 and 1.22 times, and all between 0.3 and 2.5. Another 70 weak scatterers, whose limit is under 5 µΩ·cm, gave 0.8 to 2.3 times, and 34 that were run with spin 0.2 to 1.9. In semimetals and other hosts with few carriers, 46 gave 0.1 to 3.3 times. That leaves out the cases that we call unresolved and ten whose guests lay in another place, and no larger amount was compared. The functionals share these errors, so their spread is no bound on them.", "lab check": "This method narrowly passed its lab check on crystals. r²SCAN (or PBEsol, for three with moments) was off by a factor of 1.32 on average, where our limit for passing is 1.35, against the measured residual resistivities of 21 crystals with 2 to 26% of vacancies or solutes. It gave 0.6 to 1.3 times the measured value, but 3.5 times for one nitride whose perfect crystal is unstable. It put in the right order all ten pairs that differ only in amount, and whose measured values differ by over 20%. None had interstitials or exchanged atoms, and none was of NiAl, TiN, Ru, Mo, Rh or Ir.", "results": {"r²SCAN": {"the residual resistivity, in µΩ·cm": null, "what the fit gave, which isn't to be taken as the resistivity, µΩ·cm": 19.9, "the same for the perfect crystal, which should give zero, µΩ·cm": 372.5, "states at the Fermi level, per eV and atom": 0.4, "the perfect crystal's states there": 0.15}, "PBEsol": {"the residual resistivity, in µΩ·cm": null, "what the fit gave, which isn't to be taken as the resistivity, µΩ·cm": 19.4, "the same for the perfect crystal, which should give zero, µΩ·cm": 312.2, "states at the Fermi level, per eV and atom": 0.42, "the perfect crystal's states there": 0.16}, "LDA": {"the residual resistivity, in µΩ·cm": null, "what the fit gave, which isn't to be taken as the resistivity, µΩ·cm": 19.0, "the same for the perfect crystal, which should give zero, µΩ·cm": 290.7, "states at the Fermi level, per eV and atom": 0.42, "the perfect crystal's states there": 0.17}}, "each element's rough share of the states at the Fermi level within the atoms' spheres, in r²SCAN, %": {"Co": 91, "Si": 9, "H": 0}, "the relaxed cells, in PBEsol": {"density, g/cm³": 6.65, "the perfect crystal's density, g/cm³": 6.85, "swelling over the perfect crystal with as many sites, % by volume (unsure by 0.5 points or more)": 3.2, "a guest's mean number of host atoms within 1.25 times its distance from the second nearest": {"Si": 1.0, "Co": 3.0}, "the largest principal strain of any cell against the perfect crystal, at equal volumes, % (unsure by up to 2 points)": 0.1, "rms move of the atoms from their sites, Å": 0.06, "shortest and typical distance from an atom of the first element to the nearest of the second, Å": {"H–H": [2.85, 2.88], "H–Co": [1.63, 1.65], "H–Si": [2.01, 2.07], "Co–Co": [2.69, 2.71], "Co–Si": [2.27, 2.31], "Si–Si": [2.59, 2.66]}}, "the first cell": {"vectors, Å": [[0.0, -8.863, -8.865], [-0.001, -8.864, 8.867], [-13.3, -0.001, 0.001]], "atoms, Å": [["H", -10.88, -6.41, -2.02], ["H", -4.61, -11.28, 0.21], ["H", -9.07, -6.86, 0.21], ["H", -6.46, -15.32, -1.99], ["H", -0.23, -6.83, 0.2], ["H", -8.63, -9.11, -2.43], ["H", -2.02, -10.86, -6.46], ["H", -8.65, -13.5, -2.43], ["H", -2.0, -15.31, -2.02], ["H", -6.45, -10.87, -6.44], ["H", -8.65, -9.06, 2.01], ["H", -2.44, -13.07, -4.65], ["H", -0.22, -2.42, 0.2], ["H", -11.3, -13.1, -0.19], ["H", -4.24, -9.09, 6.44], ["H", -0.21, -6.89, 4.67], ["H", -2.43, -13.09, -0.21], ["H", -6.42, -10.86, -2.01], ["H", -10.89, -10.87, 2.45], ["H", -11.3, -8.65, -4.66], ["H", -9.07, -2.43, 0.2], ["H", -13.06, -4.63, 1.99], ["H", -6.86, -13.08, 4.23], ["Si", -5.11, -9.56, 3.72], ["Si", -5.98, -12.63, 1.57], ["Si", -8.18, -11.75, 2.9], ["Si", -7.3, -10.43, 0.7], ["Si", -5.1, -5.13, -0.7], ["Si", -5.93, -8.15, -2.91], ["Si", -8.08, -7.28, -1.56], ["Si", -7.34, -6.01, -3.7], ["Si", -5.14, -5.14, 3.72], ["Si", -5.93, -8.17, 1.52], ["Si", -8.15, -7.28, 2.95], ["Si", -7.26, -5.92, 0.71], ["Si", -5.11, -13.98, -0.65], ["Si", -6.03, -8.22, 5.87], ["Si", -8.24, -7.4, 7.36], ["Si", -7.35, -5.96, 5.02], ["Si", -5.19, -0.7, -0.64], ["Si", -5.9, -3.74, -2.85], ["Si", -8.11, -2.91, -1.6], ["Si", -7.36, -10.38, 5.11], ["Si", -5.11, -9.51, -5.1], ["Si", -5.93, -3.8, 1.48], ["Si", -8.24, -2.96, 2.91], ["Si", -7.32, -1.45, 0.64], ["Si", -5.09, -9.45, -0.7], ["Si", -5.93, -12.67, -2.95], ["Si", -8.23, -11.75, -1.44], ["Si", -7.34, -10.4, -3.82], ["Si", -5.05, -5.17, -5.13], ["Si", -5.96, -8.14, -7.31], ["Si", -8.17, -7.34, -5.95], ["Si", -7.34, -14.83, 0.72], ["Si", -0.69, -9.59, 3.75], ["Si", -1.49, -12.58, 1.6], ["Si", -3.74, -11.78, 2.93], ["Si", -2.84, -10.33, 0.73], ["Si", -0.72, -5.07, -0.77], ["Si", -1.55, -8.16, -2.92], ["Si", -3.74, -7.32, -1.53], ["Si", -2.9, -5.95, -3.73], ["Si", -0.69, -5.12, 3.76], ["Si", -1.54, -8.2, 1.57], ["Si", -3.75, -7.37, 2.89], ["Si", -2.93, -5.96, 0.67], ["Si", -0.6, -14.0, -0.66], ["Si", -1.53, -8.28, 5.93], ["Si", -3.8, -16.18, -1.43], ["Si", -3.0, -6.02, 5.08], ["Si", -0.71, -9.49, 8.12], ["Si", -1.53, -3.75, -2.93], ["Si", -3.75, -2.92, -1.53], ["Si", -2.9, -10.44, 5.1], ["Si", -0.7, -9.5, -5.09], ["Si", -1.61, -3.8, 1.45], ["Si", -3.83, -2.92, 2.89], ["Si", -2.98, -1.5, 0.62], ["Si", -0.71, -9.55, -0.7], ["Si", -1.49, -12.57, -2.85], ["Si", -3.7, -11.73, -1.62], ["Si", -2.9, -10.35, -3.74], ["Si", -0.71, -5.13, -5.12], ["Si", -1.54, -8.16, -7.34], ["Si", -3.74, -7.34, -5.95], ["Si", -2.92, -14.89, 0.77], ["Si", -9.58, -9.54, 3.85], ["Si", -10.32, -12.67, 1.58], ["Si", -12.67, -11.81, 2.95], ["Si", -11.84, -10.37, 0.63], ["Si", -9.53, -5.02, -0.72], ["Si", -10.39, -8.19, -2.91], ["Si", -12.66, -7.4, -1.59], ["Si", -11.83, -5.92, -3.82], ["Si", -9.55, -5.12, 3.74], ["Si", -10.48, -8.14, 1.55], ["Si", -12.57, -7.37, 2.87], ["Si", -11.69, -5.94, 0.67], ["Si", -9.52, -14.08, -0.62], ["Si", -10.41, -8.17, 5.96], ["Si", -12.6, -16.21, -1.51], ["Si", -11.69, -5.93, 5.14], ["Si", -9.59, -9.49, 8.13], ["Si", -10.4, -3.74, -2.91], ["Si", -12.57, -2.9, -1.61], ["Si", -11.78, -10.41, 5.15], ["Si", -9.5, -9.6, -5.16], ["Si", -10.4, -3.75, 1.55], ["Si", -12.58, -11.71, -5.9], ["Si", -11.72, -1.47, 0.7], ["Si", -9.62, -9.58, -0.63], ["Si", -10.45, -12.58, -2.92], ["Si", -12.64, -11.75, -1.54], ["Si", -11.81, -10.45, -3.7], ["Si", -9.57, -5.13, -5.12], ["Si", -10.39, -8.17, -7.34], ["Si", -12.66, -7.32, -5.99], ["Si", -11.8, -14.9, 0.76], ["Co", -8.2, -12.65, 0.67], ["Co", -7.3, -9.52, 2.86], ["Co", -5.08, -10.44, 1.56], ["Co", -6.0, -11.72, 3.79], ["Co", -8.21, -8.23, -3.78], ["Co", -7.3, -5.07, -1.56], ["Co", -5.08, -5.98, -2.87], ["Co", -5.99, -7.28, -0.65], ["Co", -8.21, -8.22, 0.64], ["Co", -7.3, -5.07, 2.86], ["Co", -5.06, -6.0, 1.56], ["Co", -5.98, -7.32, 3.76], ["Co", -8.23, -8.19, 5.09], ["Co", -7.29, -13.94, -1.55], ["Co", -5.1, -6.03, 5.99], ["Co", -6.02, -16.17, -0.65], ["Co", -8.22, -3.79, -3.79], ["Co", -7.31, -9.51, 7.29], ["Co", -5.1, -10.44, 5.99], ["Co", -6.0, -2.86, -0.64], ["Co", -8.2, -3.77, 0.66], ["Co", -7.3, -9.51, -6.0], ["Co", -5.1, -10.41, -7.29], ["Co", -6.0, -11.75, -5.09], ["Co", -8.2, -12.62, -3.76], ["Co", -7.29, -9.52, -1.53], ["Co", -5.1, -10.41, -2.88], ["Co", -5.96, -11.75, -0.67], ["Co", -8.22, -8.21, -8.21], ["Co", -7.31, -13.96, 2.89], ["Co", -5.1, -14.85, 1.56], ["Co", -6.0, -7.29, -5.08], ["Co", -3.76, -12.64, 0.67], ["Co", -2.87, -9.53, 2.9], ["Co", -0.63, -10.41, 1.57], ["Co", -1.56, -11.75, 3.79], ["Co", -3.77, -8.2, -3.78], ["Co", -2.87, -5.07, -1.57], ["Co", -0.65, -6.0, -2.88], ["Co", -1.57, -7.3, -0.65], ["Co", -3.75, -8.2, 0.66], ["Co", -2.88, -5.09, 2.87], ["Co", -0.66, -6.0, 1.57], ["Co", -1.56, -7.31, 3.79], ["Co", -3.78, -8.22, 5.1], ["Co", -2.88, -13.94, -1.58], ["Co", -0.65, -14.85, -2.86], ["Co", -1.58, -16.15, -0.66], ["Co", -3.79, -3.79, -3.78], ["Co", -2.9, -9.51, 7.3], ["Co", -0.66, -10.44, 5.99], ["Co", -1.58, -2.84, -0.66], ["Co", -3.78, -3.76, 0.65], ["Co", -2.88, -9.52, -6.0], ["Co", -0.64, -1.58, 1.57], ["Co", -1.56, -11.73, -5.11], ["Co", -3.78, -12.65, -3.79], ["Co", -2.88, -9.51, -1.55], ["Co", -0.67, -10.41, -2.88], ["Co", -1.56, -11.73, -0.63], ["Co", -3.8, -8.22, -8.19], ["Co", -2.86, -13.95, 2.87], ["Co", -0.68, -14.84, 1.55], ["Co", -1.57, -7.3, -5.09], ["Co", -12.64, -12.63, 0.68], ["Co", -11.74, -9.54, 2.89], ["Co", -9.54, -10.41, 1.57], ["Co", -10.42, -11.74, 3.79], ["Co", -12.64, -8.19, -3.79], ["Co", -11.75, -5.09, -1.55], ["Co", -9.52, -6.0, -2.87], ["Co", -10.41, -7.32, -0.68], ["Co", -12.65, -8.19, 0.64], ["Co", -11.74, -5.1, 2.88], ["Co", -9.5, -5.99, 1.55], ["Co", -10.42, -7.3, 3.77], ["Co", -12.64, -8.22, 5.09], ["Co", -11.71, -13.96, -1.56], ["Co", -9.49, -14.85, -2.86], ["Co", -10.46, -16.17, -0.64], ["Co", -12.64, -3.79, -3.78], ["Co", -11.76, -9.52, 7.3], ["Co", -9.52, -10.44, 6.02], ["Co", -10.45, -2.86, -0.65], ["Co", -12.64, -3.79, 0.63], ["Co", -11.74, -9.51, -5.99], ["Co", -9.5, -1.56, 1.55], ["Co", -10.44, -11.73, -5.08], ["Co", -12.67, -12.67, -3.78], ["Co", -11.74, -9.52, -1.59], ["Co", -9.51, -10.44, -2.87], ["Co", -10.44, -11.75, -0.63], ["Co", -12.68, -8.24, -8.2], ["Co", -11.75, -13.94, 2.86], ["Co", -9.52, -14.88, 1.59], ["Co", -10.43, -7.3, -5.09]]}, "notes_on_the_results": {"doubts": ["This method couldn't resolve the resistivity, so none is given. The perfect crystal should give zero, but on average over the functionals it gives over half as much as these cells, as the fit can take low transitions between a crystal's own bands for scattering."]}, "run_times": ["relaxations with the learned potential PET-MAD, and not DFT, 5 runs (57 to 215 atoms): 32 to 49 s each on 4 vCPUs (AMD EPYC).", "PBEsol test for moments, in VASP, 4 runs (192 to 215 atoms): 1,032 to 1,492 s each on 32 vCPUs (AMD EPYC, Intel Xeon).", "PBEsol relaxation, in VASP, 4 runs (192 to 215 atoms): 1,077 to 1,323 s each on 32 vCPUs (AMD EPYC).", "r²SCAN single point with optical matrix elements, in VASP, 6 runs (192 to 215 atoms): 1,811 to 3,269 s each on 32 vCPUs (AMD EPYC, Intel Xeon).", "PBEsol single point with optical matrix elements, in VASP, 6 runs (192 to 215 atoms): 1,075 to 1,956 s each on 32 vCPUs (AMD EPYC, Intel Xeon).", "LDA single point with optical matrix elements, in VASP, 6 runs (192 to 215 atoms): 865 to 2,232 s each on 32 vCPUs (AMD EPYC, Intel Xeon)."]}